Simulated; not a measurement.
{"formula": "BaRh2Cu", "space_group": "R3m", "property": "Bader charges", "method": {"name": "r²SCAN, with Bader's analysis of the density", "program": "our DFT code", "known_error": "In our tests on over 100 crystals, our DFT code's and VASP's mean charges of an element differed by 0.01 e in the median, and by about 0.3 e at most, in perchlorates, where our DFT code's match a calculation with all the electrons."}, "notes": ["A Bader charge is not an oxidation state: in a salt it's usually smaller, and in an alloy it also counts how the atoms share the space.", "Our own script averages the atoms' charges, and gives any maximum of the density on a bond between two like atoms of a non-metal or metalloid to those atoms.", "Electrons between the atoms, as in an electride, count as an atom's unless the density has a maximum there.", "The remaining notes are on the crystal's structure and ground state.", "r²SCAN can give a metal moments that are too large, or that the real one lacks, and can choose the wrong order."], "caution": "The crystal's structure or ground state is in some doubt; see the notes after the results.", "values": {"mean_charges_e": {"Ba": 1.27, "Rh": -0.56, "Cu": -0.15}, "mean_basin_volumes_Å3": {"Ba": 28.5, "Rh": 22.6, "Cu": 16.5}}, "structure": {"cell": {"a": 4.359, "c": 16.445}, "sites": [["Ba", "3a", 0, 0, 0], ["Rh", "3a", 0, 0, 0.1839], ["Rh", "3a", 0, 0, 0.5084], ["Cu", "3a", 0, 0, 0.815]], "relaxed_in": "r²SCAN", "starting_structure": "a calculated one from the Alexandria database"}, "ground_state": {"method": "r²SCAN", "program": "our DFT code", "energy_above_hull_meV_per_atom": 0, "magnetic_order": "antiferromagnetic", "kind_of_order_is_decided_in_this_method": false}, "notes_on_the_results": {"notes": ["The remaining notes are on the crystal's structure and ground state.", "The magnetic order is undecided, since the lowest states are too close to rank with confidence.", "The ground state leaves out spin–orbit coupling, which is strong on Rh, and can change or remove the moments, and with them the order and any gap."]}, "run_times": {"this_property": ["Our DFT code, r²SCAN single point with Bader charges (8 atoms, 1,352 k-points, spin-polarised): 63 s on 16 vCPUs (AMD EPYC)."]}}